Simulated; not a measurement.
{"material": "amorphous SiO₂/largely crystalline HfO₂ with an oxide layer of 50% Be and 50% Nb", "family": "dipole layers between amorphous silica and largely crystalline hafnia", "design": {"dopant": "Nb", "codopant": "Be", "share": 50}, "added_cations_1e14_per_cm2": {"Be": 3.63, "Nb": 3.63}, "method": "Learned potentials made this structure. NEP89 quenched the two films, and PET-MAD relaxed them, and then, with every mass set to 25 u, melted the middle of the stack at 5000 K, held it at 3200 K for 4.5 ps, cooled it to 1400 K in 9 ps and then to 100 K, and relaxed it. r²SCAN at 500 eV (PAW, Γ point, dipole correction) then relaxed it for up to 12 steps, towards 0.12 eV/Å. Atoms tagged 0 stayed where the potentials put them, and those tagged 2 moved as one body. The undoped stacks' and crystalline oxides' values were calculated beforehand in the DFT code, with the same PAW files. A threshold shift is the vacuum step of a blank, which is the same stack with a layer of HfO₂, less this stack's.", "check_against_measurements": "This method missed its check: for six elements, differences between mean shifts were 0.32 V off, where 0.25 was allowed and predicting no change gives 0.44. That supports a large change's direction, and not its size. The other quantities are unchecked. No measured shift was compared for Be. No measured shift was compared for Nb.", "limits": "There is no silicon channel, gate metal or fixed charge, and the layer was put at the interface by hand. The potentials have no explicit long-range electrostatics. PET-MAD's energies favour large dipoles more than r²SCAN's do, so it probably exaggerates differences between layers. The slab's free faces can set its gap. The melt's height is fixed by an assumed volume for each oxide, which the added thickness mostly repeats.", "note": "This is one small glass. Its step scatters from glass to glass by 0.6 to 1.2 V, depending on the layer, so only the mean of many is a prediction. A state's shares are as the DFT code divides it among the atoms, and another division would give other shares.", "zero_of_the_shifts": "The blank only adds HfO₂ to HfO₂, which should shift nothing, yet its vacuum step lies 0.26 ± 0.05 V from that of the stack with no layer, for an unknown cause. So the zero of these shifts is unsure by about that much, and those from the blank were mostly more negative than the measured ones. This layer's mean shift is negative from the blank and positive from the stack with no layer, so the calculation doesn't show which way it moves a threshold.", "threshold_shift_of_all_cells_V": {"mean": -0.103, "standard_error": 0.074, "cells": 126, "mean_from_the_stack_with_no_layer": 0.166}, "r2SCAN": {"vacuum_step_hafnia_less_silica_eV": -1.339, "slab_gap_eV": 3.197, "highest_filled_state_shares": {"O": 0.95, "Si": 0.0, "Hf": 0.04, "Nb": 0.0, "Be": 0.01}, "lowest_empty_state_shares": {"O": 0.33, "Si": 0.0, "Hf": 0.05, "Nb": 0.61, "Be": 0.01}, "threshold_shift_V": 0.371, "largest_force_left_eV_per_angstrom": 0.055, "dopants": {"Be": {"effective_coordination_number": 2.98, "oxygen_bond_angstrom": 1.541, "share_of_its_oxygens_on_Si": 0.1, "share_of_its_oxygens_on_Hf": 0.6}, "Nb": {"effective_coordination_number": 4.54, "oxygen_bond_angstrom": 1.915, "share_of_its_oxygens_on_Si": 0.21, "share_of_its_oxygens_on_Hf": 0.53}}, "Si_O_Si_bridges": 45, "oxygens_on_one_Si": 6, "O_O_bonds": 0}, "structure_from_the_learned_potentials": {"cell_angstrom": [10.5, 10.5, 29.0], "elements": "O O O Si O O Si O O Si Si Si O O Si Si O Si O Si O Si Si Si O O Si O Si O O O Si Si O O Si O O Si O O Si O O O O O O O O O O Si O Si Si O O Si O O O O O O O O Si O O O O Hf Hf O O O O O O O O Hf Hf O O Hf O O O Hf O O O O Hf Hf O O O O Hf O Hf O O O Hf O Hf Hf O O O O O Hf Hf Hf O O O Hf Hf O O Hf O Hf O O O Hf O Hf O O O O Hf O Hf O Nb O O O Be O O O O O O O O Nb O Be Be Nb O O Be Nb", "tags": "0110111100111100010000100000110111010111101111010000110011100111100010102121122122212112121111111122221112222122121112211221221112222211211222111111111111111111111111", "positions_angstrom": [[9.99, 1.163, 5.449], [4.196, 1.775, 11.582], [0.197, 7.476, 18.057], [6.334, 0.602, 7.239], [10.204, 8.182, 9.38], [6.643, 7.67, 12.21], [7.273, 3.795, 11.857], [0.363, 9.339, 11.432], [8.33, 4.993, 7.942], [7.31, 4.896, 9.206], [10.411, 1.781, 9.33], [4.221, 8.749, 9.871], [8.22, 9.437, 10.69], [10.313, 3.165, 10.115], [10.016, 8.405, 7.83], [2.273, 7.023, 7.059], [2.165, 5.665, 6.161], [7.702, 6.634, 11.579], [5.89, 4.426, 8.525], [10.462, 2.546, 6.238], [2.137, 4.033, 8.231], [7.879, 7.685, 6.016], [4.314, 4.548, 11.964], [8.198, 4.75, 6.325], [9.816, 9.944, 7.329], [5.176, 10.099, 6.687], [4.969, 8.501, 6.909], [7.59, 0.715, 6.221], [5.388, 0.672, 11.594], [7.247, 6.289, 10.038], [8.616, 7.689, 7.454], [2.39, 0.076, 11.95], [0.702, 3.845, 11.238], [9.592, 8.584, 10.811], [2.608, 6.528, 8.584], [7.699, 3.761, 10.292], [9.007, 10.452, 6.004], [3.189, 4.035, 13.031], [3.782, 4.745, 10.421], [7.717, 0.312, 9.998], [2.644, 1.746, 13.889], [3.49, 7.952, 6.465], [5.049, 7.412, 12.425], [9.182, 7.274, 11.646], [9.029, 1.101, 9.66], [5.666, 0.267, 13.121], [8.546, 9.016, 5.252], [10.371, 4.246, 12.535], [6.987, 0.029, 8.604], [0.841, 7.789, 7.108], [8.214, 6.169, 5.482], [1.482, 3.083, 5.878], [4.255, 7.634, 11.03], [2.746, 1.611, 12.26], [6.249, 7.796, 6.171], [5.566, 3.624, 7.127], [2.518, 5.126, 9.431], [6.778, 1.208, 10.96], [1.092, 0.734, 9.689], [2.477, 4.132, 6.646], [10.492, 2.224, 7.821], [8.066, 2.8, 12.845], [4.998, 10.004, 10.536], [2.642, 9.176, 9.709], [5.679, 3.678, 11.966], [5.664, 2.043, 7.439], [4.088, 3.887, 6.498], [4.992, 8.235, 8.498], [1.611, 10.034, 10.645], [6.736, 4.058, 6.078], [1.329, 5.163, 10.535], [9.41, 3.754, 5.895], [3.567, 0.476, 21.734], [9.101, 0.596, 19.663], [2.154, 5.732, 22.219], [2.568, 4.068, 18.222], [2.533, 9.11, 20.089], [8.775, 2.234, 23.698], [8.777, 9.23, 23.7], [0.032, 4.069, 18.016], [1.039, 0.483, 21.933], [6.29, 3.984, 21.934], [0.718, 9.233, 23.746], [6.333, 2.059, 18.351], [10.071, 0.482, 23.326], [9.676, 1.817, 14.835], [0.754, 4.231, 14.893], [2.156, 9.232, 22.219], [4.952, 2.092, 19.938], [8.776, 5.734, 23.701], [5.14, 0.494, 18.028], [9.018, 4.17, 19.59], [7.655, 2.347, 19.912], [2.162, 8.842, 16.75], [7.772, 5.797, 20.166], [3.749, 10.465, 15.489], [3.69, 7.421, 19.676], [5.445, 9.692, 14.755], [8.819, 7.477, 21.741], [3.525, 9.23, 23.692], [8.819, 0.478, 21.743], [0.717, 2.233, 23.747], [1.206, 2.341, 18.346], [4.807, 5.648, 19.324], [1.166, 5.707, 18.481], [6.291, 0.485, 21.933], [3.566, 3.98, 21.736], [1.038, 3.982, 21.931], [4.819, 7.482, 23.32], [10.224, 5.795, 19.89], [7.407, 9.233, 22.226], [2.154, 2.233, 22.218], [7.698, 9.209, 20.091], [5.965, 2.233, 23.747], [2.33, 5.818, 20.152], [5.09, 3.604, 17.827], [10.195, 0.955, 17.732], [4.818, 0.481, 23.319], [10.071, 3.982, 23.325], [8.735, 0.667, 16.236], [2.435, 2.225, 20.043], [1.04, 7.482, 21.933], [6.292, 7.484, 21.935], [3.911, 3.776, 19.729], [4.819, 3.982, 23.32], [5.966, 5.732, 23.748], [2.114, 0.427, 18.269], [6.42, 9.209, 18.009], [10.187, 9.416, 19.46], [7.406, 2.234, 22.225], [3.524, 2.23, 23.689], [3.526, 5.734, 23.69], [0.719, 5.731, 23.745], [10.071, 7.482, 23.325], [8.498, 4.462, 15.243], [8.994, 7.539, 19.632], [3.568, 7.478, 21.734], [10.231, 2.313, 19.841], [7.73, 0.342, 18.143], [8.816, 3.981, 21.743], [7.406, 5.733, 22.227], [5.965, 9.235, 23.747], [3.68, 0.315, 19.558], [4.99, 8.932, 19.421], [9.421, 3.476, 14.042], [3.043, 6.682, 17.815], [1.718, 2.625, 11.582], [7.922, 4.686, 17.881], [2.786, 1.096, 15.308], [7.586, 2.4, 16.694], [5.002, 8.665, 16.635], [4.776, 5.878, 12.725], [9.98, 9.508, 16.229], [5.996, 6.027, 16.728], [7.664, 7.529, 18.043], [2.238, 2.258, 16.194], [4.65, 8.236, 13.727], [0.666, 9.392, 17.634], [3.556, 4.854, 15.652], [3.578, 9.262, 16.488], [8.013, 3.875, 16.579], [2.426, 3.635, 14.787], [7.722, 5.266, 12.427], [7.152, 9.977, 15.804], [7.245, 6.072, 17.671], [4.426, 5.364, 17.271]]}, "structure_after_r2SCAN": {"cell_angstrom": [10.5, 10.5, 29.0], "elements": "O O O Si O O Si O O Si Si Si O O Si Si O Si O Si O Si Si Si O O Si O Si O O O Si Si O O Si O O Si O O Si O O O O O O O O O O Si O Si Si O O Si O O O O O O O O Si O O O O Hf Hf O O O O O O O O Hf Hf O O Hf O O O Hf O O O O Hf Hf O O O O Hf O Hf O O O Hf O Hf Hf O O O O O Hf Hf Hf O O O Hf Hf O O Hf O Hf O O O Hf O Hf O O O O Hf O Hf O Nb O O O Be O O O O O O O O Nb O Be Be Nb O O Be Nb", "tags": "0110111100111100010000100000110111010111101111010000110011100111100010102121122122212112121111111122221112222122121112211221221112222211211222111111111111111111111111", "positions_angstrom": [[9.99, 1.163, 5.449], [4.156, 1.829, 11.497], [0.367, 7.599, 18.13], [6.334, 0.602, 7.239], [10.209, 8.204, 9.38], [6.662, 7.745, 12.158], [7.286, 3.836, 11.879], [0.378, 9.361, 11.436], [8.33, 4.993, 7.942], [7.31, 4.896, 9.206], [10.414, 1.823, 9.342], [4.223, 8.785, 9.865], [8.247, 9.49, 10.693], [10.344, 3.215, 10.115], [10.016, 8.405, 7.83], [2.273, 7.023, 7.059], [2.165, 5.665, 6.161], [7.7, 6.673, 11.552], [5.89, 4.426, 8.525], [10.462, 2.546, 6.238], [2.137, 4.033, 8.231], [7.879, 7.685, 6.016], [4.354, 4.596, 11.946], [8.198, 4.75, 6.325], [9.816, 9.944, 7.329], [5.176, 10.099, 6.687], [4.969, 8.501, 6.909], [7.59, 0.715, 6.221], [5.367, 0.738, 11.545], [7.243, 6.303, 10.018], [8.616, 7.689, 7.454], [2.384, 0.129, 11.987], [0.693, 3.9, 11.268], [9.605, 8.616, 10.81], [2.608, 6.528, 8.584], [7.715, 3.789, 10.312], [9.007, 10.452, 6.004], [3.232, 4.108, 13.023], [3.812, 4.765, 10.403], [7.722, 0.349, 9.988], [2.783, 1.81, 13.914], [3.49, 7.952, 6.465], [5.079, 7.475, 12.426], [9.186, 7.298, 11.623], [9.02, 1.162, 9.655], [5.63, 0.35, 13.081], [8.546, 9.016, 5.252], [10.319, 4.371, 12.515], [6.987, 0.029, 8.604], [0.841, 7.789, 7.108], [8.214, 6.169, 5.482], [1.482, 3.083, 5.878], [4.246, 7.702, 11.053], [2.758, 1.664, 12.284], [6.249, 7.796, 6.171], [5.566, 3.624, 7.127], [2.533, 5.128, 9.428], [6.774, 1.252, 10.936], [1.096, 0.788, 9.73], [2.477, 4.132, 6.646], [10.492, 2.224, 7.821], [8.081, 2.861, 12.887], [4.998, 10.053, 10.501], [2.644, 9.224, 9.72], [5.692, 3.686, 11.985], [5.664, 2.043, 7.439], [4.088, 3.887, 6.498], [4.992, 8.235, 8.498], [1.623, 10.079, 10.67], [6.736, 4.058, 6.078], [1.368, 5.185, 10.553], [9.41, 3.754, 5.895], [3.79, 0.599, 21.794], [9.281, 0.71, 19.706], [2.377, 5.856, 22.279], [2.77, 4.19, 18.275], [2.747, 9.227, 20.148], [8.998, 2.357, 23.758], [9.0, 9.353, 23.76], [0.225, 4.193, 18.08], [1.262, 0.606, 21.994], [6.513, 4.107, 21.994], [0.94, 9.357, 23.806], [6.512, 2.154, 18.406], [10.294, 0.605, 23.386], [9.772, 1.888, 14.819], [0.838, 4.252, 14.848], [2.378, 9.356, 22.279], [5.167, 2.209, 20.006], [8.999, 5.857, 23.761], [5.296, 0.606, 18.074], [9.205, 4.298, 19.634], [7.859, 2.463, 19.952], [2.333, 8.999, 16.796], [7.962, 5.921, 20.219], [3.938, 10.587, 15.513], [3.893, 7.524, 19.733], [5.584, 9.773, 14.728], [9.041, 7.6, 21.801], [3.748, 9.354, 23.752], [9.042, 0.601, 21.803], [0.939, 2.357, 23.807], [1.389, 2.458, 18.411], [4.982, 5.756, 19.366], [1.349, 5.836, 18.547], [6.514, 0.608, 21.993], [3.788, 4.103, 21.796], [1.26, 4.106, 21.991], [5.041, 7.606, 23.381], [10.412, 5.914, 19.953], [7.63, 9.357, 22.286], [2.376, 2.357, 22.278], [7.926, 9.336, 20.165], [6.187, 2.356, 23.807], [2.519, 5.944, 20.212], [5.281, 3.708, 17.88], [10.366, 1.077, 17.775], [5.041, 0.605, 23.379], [10.294, 4.105, 23.385], [8.894, 0.776, 16.272], [2.648, 2.353, 20.097], [1.263, 7.605, 21.993], [6.515, 7.607, 21.996], [4.121, 3.889, 19.785], [5.041, 4.106, 23.38], [6.188, 5.856, 23.808], [2.286, 0.556, 18.353], [6.567, 9.315, 17.993], [10.393, 9.551, 19.513], [7.628, 2.357, 22.286], [3.746, 2.354, 23.749], [3.748, 5.857, 23.75], [0.941, 5.855, 23.805], [10.294, 7.605, 23.385], [8.58, 4.565, 15.252], [9.172, 7.662, 19.682], [3.79, 7.602, 21.794], [10.436, 2.42, 19.9], [7.891, 0.43, 18.18], [9.039, 4.104, 21.803], [7.629, 5.857, 22.288], [6.188, 9.358, 23.807], [3.864, 0.433, 19.616], [5.192, 9.017, 19.434], [9.467, 3.555, 14.048], [3.22, 6.803, 17.861], [1.649, 2.665, 11.72], [8.128, 4.843, 17.913], [2.955, 1.198, 15.335], [7.785, 2.526, 16.777], [5.168, 8.767, 16.628], [4.837, 5.929, 12.688], [10.109, 9.604, 16.3], [6.129, 6.138, 16.796], [7.825, 7.653, 18.091], [2.384, 2.345, 16.217], [4.733, 8.294, 13.749], [0.826, 9.515, 17.682], [3.652, 4.921, 15.691], [3.752, 9.379, 16.49], [8.174, 4.004, 16.629], [2.527, 3.71, 14.792], [7.689, 5.325, 12.427], [7.288, 10.144, 15.774], [7.405, 6.2, 17.702], [4.553, 5.441, 17.297]]}, "run_times": ["melt and quench of 2 cells with the learned potential PET-MAD, 64 runs (166 atoms): 3,505 to 8,430 s each on 4 vCPUs (AMD EPYC).", "r²SCAN relaxation, 128 runs (166 atoms): 115 to 928 s each on 16 vCPUs (AMD EPYC, Intel Xeon).", "HSE06 single point, 4 runs (166 atoms): 408 to 660 s each on 16 vCPUs (AMD EPYC, Intel Xeon)."]}